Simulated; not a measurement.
{"title": "NH₃(g) → NH₂* + H*, at two bonded surface atoms (bare Ga and bare N) on GaN(10-10), strained by +1.5% in its plane", "sort": "dissociative adsorption", "process": "epitaxy on GaN from the vapour, or its doping, pretreatment or contamination", "equation": "NH₃(g) → NH₂* + H*", "surface": "GaN(10-10), strained by +1.5% in its plane: the unreconstructed m-plane. It is clean. The site is two bonded surface atoms (Ga and N), which are bare. In the equation, * marks a group on the surface.", "molecules": ["ammonia"], "series": [{"series": "dissociative adsorption, as the strain changes (reaction: NH₃(g) → NH₂* + H*; crystal: GaN; face: (10-10); cover of the other sites: none; at two bonded surface atoms (bare Ga and bare N))", "what_changes": "the strain", "here": "strained by +1.5% in its plane"}, {"series": "dissociative adsorption, as the reaction changes (crystal: GaN; face: (10-10); cover of the other sites: none; strain: strained by +1.5% in its plane; at two bonded surface atoms (bare Ga and bare N))", "what_changes": "the reaction", "here": "NH₃(g) → NH₂* + H*"}], "method": {"slab": "The slab has 6 atomic layers, and was built, before its strain, at the bulk's r²SCAN+rVV10 lattice constants. Its lowest two layers are held, as is the underside's ending of H. The top's reconstruction and cover were chosen, and weren't tested against others. For this record DFT relaxed all but the 48 held atoms of the slab's 112 (Ga₄₈N₄₈H₁₆), in a periodic cell of 12.90 by 10.50 Å at 90° (1.35 nm²) that is 22.5 Å high.", "dft": "Plane-wave PAW DFT in our DFT code, with a cutoff of 510 eV (around which the plane waves fade out), a 2×2 mesh of k-points shifted from Γ by 0.5 and 0.5 of a step, Gaussian smearing of 0.02 eV and a dipole correction. Each gas is one molecule in a box, at the same cutoff. Structures were converged on r²SCAN+rVV10's own forces, to 0.03 eV/Å unless a doubt says otherwise, by our optimiser, in which a learned potential only chooses the next point. Each energy is then a single point with a search for lower electronic states, magnetic ones included. The values in HSE06-D3(BJ), rev-vdW-DF2, RPBE and ωB97M-V are such single points on r²SCAN+rVV10's structures, and not those methods' own minima or saddles. RPBE has no dispersion term, so can put a state that dispersion binds, as it does a large adsorbed molecule, far too high.", "search": "Paths were searched with the potential PET-MAD (PET-MAD-S 1.6, learned from r²SCAN without spin), with D3(BJ) added. From 2 choices of reacting atoms it relaxed 101 poses with the bonds half made, tried to climb from 12 of them to saddles, and drove the bonds from 10 other starts, and found 17 paths, repeats included. The choices were of these sorts: NH₂ goes to the Ga atom and H to the N atom; NH₂ goes to the N atom and H to the Ga atom. 2 of the lowest paths were then tried in DFT. The record gives one that runs downhill from the gas if there is one, and otherwise the lowest, preferring those without side reactions. Each saddle has a negative curvature in DFT, and was followed down on both sides. A lower path, or another reaction altogether, may exist. Any barrier between the gas and the path's start wasn't searched for in DFT.", "zero_point_terms": "They are harmonic, from the vibrations of 10 atoms at and around the reacting bonds, with all the others held. Each is for r²SCAN+rVV10's own states, and needn't suit a method whose value is between others.", "warnings": "The optimiser's points go through the program's interface for dynamics, which can warn of a trajectory's energy whenever the search jumps to an unrelated structure. A real change of electronic state at a given structure shows against its single point, and is then listed as a doubt."}, "known_errors": ["This sort of step missed our check against measurements. Against 3 measured activation energies of hydrides' and HCl's sticking on Si(001) and Ge(001), with zero-point terms added and the lowest of our mechanisms for each, r²SCAN+rVV10 was off by 0.33 eV on average (98% of their mean size), and too low in each. On the same structures the error was 0.26 eV (77%) in HSE06-D3(BJ), 0.21 eV (62%) in rev-vdW-DF2, 0.19 eV (57%) in RPBE. An apparent activation energy of sticking is only a rough measure of the saddle's energy from the gas.", "In 94 random steps of this kind, a second search with two to four times the tries found a path more than 0.1 eV lower, or one with no barrier, in 6, where barriers averaged 1.0 eV. Six slower ones hadn't ended, and neither search can find a mechanism that wasn't among its routes.", "On our structures, mostly of non-metals, VASP's single points repeated 133 of r²SCAN+rVV10's barriers to 0.008 eV on average (1% of their mean size), and 159 reaction energies to 0.012 eV (1%). A finer k-mesh moved such values by under 0.01 eV on average (under 1%), and by 0.17 eV at most.", "Energies are electronic ones, extrapolated to no smearing, with no zero-point, thermal or entropy terms and no spin–orbit coupling. They hold for this slab and coverage, and the slab's size wasn't varied for this case."], "reacting_bonds": {"site_and_mechanism": "NH₂ goes to the Ga atom and H to the N atom", "bonds_to_form": ["N113–Ga2", "H114–N6"], "bonds_to_break": ["N113–H114"]}, "outcome": "One saddle was found on the path.", "values": [{"quantity": "barrier", "definition": "The energy of the saddle less that of the adsorbed complex. The path itself starts 0.13 eV above the latter, and no barrier between those two was calculated.", "eV": {"r²SCAN+rVV10": 0.81, "HSE06-D3(BJ)": 0.8, "rev-vdW-DF2": 0.79, "RPBE": 0.77, "ωB97M-V": 0.89}, "agreement": "The slab's 4 methods with dispersion span 0.10 eV, or 12% of r²SCAN+rVV10's value.", "zero_point_term_to_add_eV": {"r²SCAN+rVV10": -0.14}}, {"quantity": "saddle's energy from the gas", "definition": "The energy of the saddle less that of the reactants apart. It's negative where the saddle lies below the gas's level.", "eV": {"r²SCAN+rVV10": -0.81, "HSE06-D3(BJ)": -0.79, "rev-vdW-DF2": -0.67, "RPBE": -0.24, "ωB97M-V": -0.68}, "agreement": "The slab's 4 methods with dispersion agree on the sign, and span 0.14 eV, or 17% of r²SCAN+rVV10's value. RPBE, without dispersion, has the same sign as r²SCAN+rVV10.", "zero_point_term_to_add_eV": {"r²SCAN+rVV10": -0.02}}, {"quantity": "reverse barrier", "definition": "The energy of the saddle less that of the path's end.", "eV": {"r²SCAN+rVV10": 1.15, "HSE06-D3(BJ)": 1.19, "rev-vdW-DF2": 1.07, "RPBE": 1.12, "ωB97M-V": 1.32}, "agreement": "The slab's 4 methods with dispersion span 0.25 eV, or 22% of r²SCAN+rVV10's value.", "zero_point_term_to_add_eV": {"r²SCAN+rVV10": -0.09}}, {"quantity": "adsorption energy", "definition": "The energy of the adsorbed complex less that of the reactants apart. It's negative where the gas binds, before it reacts. Only places near the reacting sites were searched.", "eV": {"r²SCAN+rVV10": -1.62, "HSE06-D3(BJ)": -1.59, "rev-vdW-DF2": -1.46, "RPBE": -1.01, "ωB97M-V": -1.57}, "agreement": "The slab's 4 methods with dispersion agree on the sign, and span 0.16 eV, or 10% of r²SCAN+rVV10's value. RPBE, without dispersion, has the same sign as r²SCAN+rVV10.", "zero_point_term_to_add_eV": {"r²SCAN+rVV10": 0.12}}, {"quantity": "reaction energy", "definition": "The energy of the path's end less that of the reactants apart. It's negative where the step releases energy. The product is the minimum in which this path ends, and may not be the lowest.", "eV": {"r²SCAN+rVV10": -1.96, "HSE06-D3(BJ)": -1.99, "rev-vdW-DF2": -1.74, "RPBE": -1.36, "ωB97M-V": -2.0}, "agreement": "The slab's 4 methods with dispersion agree on the sign, and span 0.26 eV, or 13% of r²SCAN+rVV10's value. RPBE, without dispersion, has the same sign as r²SCAN+rVV10.", "zero_point_term_to_add_eV": {"r²SCAN+rVV10": 0.07}}, {"quantity": "reaction energy to the lowest product found", "definition": "The same equation's energy, to the lowest product of a separate search over sites and conformers, which a learned potential proposed and DFT relaxed. No path to that product was calculated. This case's series take this value. Its route or site, before it relaxed: NH₂ goes to the Ga atom and H to the N atom. In it Ga2 is bonded to N113, N23, N22 and N6; N6 is bonded to H114, Ga26, Ga27 and Ga2; N113 is bonded to H116, H115 and Ga2; H114 is bonded to N6.", "eV": {"r²SCAN+rVV10": -2.06, "HSE06-D3(BJ)": -2.08, "rev-vdW-DF2": -1.86, "RPBE": -1.47, "ωB97M-V": -2.11}, "agreement": "The slab's 4 methods with dispersion agree on the sign, and span 0.25 eV, or 12% of r²SCAN+rVV10's value. RPBE, without dispersion, has the same sign as r²SCAN+rVV10."}], "rate_constants": {"about": "log₁₀ of rates in s⁻¹ over one saddle at one site, by harmonic transition-state theory. Each takes its method's energies, and r²SCAN+rVV10's quantum vibrations of the atoms that the zero-point terms cover, with those under 50 cm⁻¹ raised to that. The spread is that of the methods with dispersion. It isn't the whole error, since tunnelling, other paths, anharmonic motion and the other atoms' entropy are left out. None is given where a barrier is too low for the theory, or from a molecule that the method binds by under 3kT. They haven't been checked against measurements, and aren't rates of growth or etching.", "tables": [{"of": "From the adsorbed complex over the saddle. The molecule can desorb instead, so this doesn't rank gases by how readily they react.", "rates": [{"celsius": 700, "log10_per_second": {"r²SCAN+rVV10": 9.6, "HSE06-D3(BJ)": 9.7, "rev-vdW-DF2": 9.7, "RPBE": 9.8, "ωB97M-V": 9.2}, "spread_in_decades": 0.5}, {"celsius": 900, "log10_per_second": {"r²SCAN+rVV10": 10.2, "HSE06-D3(BJ)": 10.3, "rev-vdW-DF2": 10.3, "RPBE": 10.4, "ωB97M-V": 9.9}, "spread_in_decades": 0.4}, {"celsius": 1100, "log10_per_second": {"r²SCAN+rVV10": 10.7, "HSE06-D3(BJ)": 10.7, "rev-vdW-DF2": 10.8, "RPBE": 10.8, "ωB97M-V": 10.4}, "spread_in_decades": 0.4}]}, {"of": "Backwards from the path's end over the saddle.", "rates": [{"celsius": 700, "log10_per_second": {"r²SCAN+rVV10": 6.7, "HSE06-D3(BJ)": 6.5, "rev-vdW-DF2": 7.1, "RPBE": 6.8, "ωB97M-V": 5.8}, "spread_in_decades": 1.3}, {"celsius": 900, "log10_per_second": {"r²SCAN+rVV10": 7.6, "HSE06-D3(BJ)": 7.4, "rev-vdW-DF2": 8.0, "RPBE": 7.7, "ωB97M-V": 6.9}, "spread_in_decades": 1.1}, {"celsius": 1100, "log10_per_second": {"r²SCAN+rVV10": 8.3, "HSE06-D3(BJ)": 8.1, "rev-vdW-DF2": 8.6, "RPBE": 8.4, "ωB97M-V": 7.7}, "spread_in_decades": 0.9}]}]}, "states": {"about": "All of these are r²SCAN+rVV10's, unless a key names another method. An atom's number is its place in the cell, and a bonded neighbour is any atom within about 1.3 times the sum of the covalent radii, which at a saddle can be a mere contact. Energies count from the surface before the step, with any arriving gas far away. An imaginary wavenumber is from DFT's curvature along a direction that the optimiser's model gave, so its size is a lower limit. Stiff vibrations are the harmonic ones above 1300 cm⁻¹, of the atoms around the reacting bonds alone. A slab's gap and edges are those of the whole thin slab at its k-points, surface states and underside included, so they aren't the material's own. Those points omit Γ, so they can overstate even the slab's gap, and serve only to compare states. Where a molecule has no bound empty level, its LUMO is a state of its box. The dipole is the whole cell's, and is positive where its positive end is on top.", "in_order": [{"state": "the surface before the step", "is": "a minimum", "bonded_neighbours_Å": {"Ga2": "N6 1.81, N22 1.91, N23 1.91", "N6": "Ga2 1.81, Ga26 1.89, Ga27 1.89"}, "bader_charges_e": {"Ga2": 1.54, "N6": -1.59}, "gap_eV": {"r²SCAN+rVV10": 2.52, "HSE06-D3(BJ)": 3.34}, "band_edges_from_the_vacuum_eV": {"r²SCAN+rVV10": {"highest_filled": -5.82, "lowest_empty": -3.3}, "HSE06-D3(BJ)": {"highest_filled": -6.21, "lowest_empty": -2.87}}, "dipole_e_Å": 0.17}, {"state": "the arriving gas", "is": "a molecule of NH₃", "lengths_Å": {"N113–H114": 1.01}, "stiff_vibrations_per_cm": [1670, 1671, 3473, 3592, 3595], "bonded_neighbours_Å": {"N113": "H114 1.01, H115 1.01, H116 1.01", "H114": "N113 1.01"}, "bader_charges_e": {"N113": -1.05, "H114": 0.35}, "homo_lumo_gap_eV": {"r²SCAN+rVV10": 6.23, "HSE06-D3(BJ)": 6.76}}, {"state": "the adsorbed complex", "is": "a minimum off the path, the lowest that was found with the gas whole, which may lie at another site", "energy_eV": -1.62, "lengths_Å": {"N113–H114": 1.05, "N113–Ga10": 2.05, "H114–N6": 1.92}, "stiff_vibrations_per_cm": [1626, 1666, 2942, 3497, 3569], "bonded_neighbours_Å": {"N6": "Ga2 1.83, Ga27 1.92, Ga26 1.93", "Ga10": "N14 1.85, N31 1.97, N30 1.97, N113 2.05", "N113": "H116 1.01, H115 1.01, H114 1.05, Ga10 2.05", "H114": "N113 1.05"}, "bader_charges_e": {"N6": -1.61, "Ga10": 1.66, "N113": -1.18, "H114": 0.48, "sum over the atoms from the gas": 0.11}, "gap_eV": {"r²SCAN+rVV10": 2.38, "HSE06-D3(BJ)": 3.21}, "dipole_e_Å": 0.67, "other_bonds_since_the_reactants": "Ga10–N113 formed"}, {"state": "the path's start", "is": "a minimum", "energy_eV": -1.49, "lengths_Å": {"N113–Ga2": 2.07, "H114–N6": 3.28, "N113–H114": 1.02}}, {"state": "the saddle", "is": "a saddle", "energy_eV": -0.81, "lengths_Å": {"N113–Ga2": 1.98, "H114–N6": 1.4, "N113–H114": 1.27}, "angles_deg": {"H114–N113–Ga2": 72, "N113–H114–N6": 138}, "imaginary_wavenumber_per_cm": 1370, "stiff_vibrations_per_cm": [1519, 1522, 1725, 3490, 3587], "bonded_neighbours_Å": {"Ga2": "N22 1.93, N23 1.93, N6 1.95, N113 1.98, H114 2.00", "N6": "Ga27 1.89, Ga26 1.89, Ga2 1.95", "N113": "H115 1.01, H116 1.01, H114 1.27, Ga2 1.98", "H114": "N113 1.27, Ga2 2.00"}, "bader_charges_e": {"Ga2": 1.68, "N6": -1.63, "N113": -1.25, "H114": 0.49, "sum over the atoms from the gas": 0.01}, "gap_eV": {"r²SCAN+rVV10": 2.56, "HSE06-D3(BJ)": 3.38}, "dipole_e_Å": 0.48}, {"state": "the path's end", "is": "a minimum", "energy_eV": -1.96, "lengths_Å": {"N113–Ga2": 1.86, "H114–N6": 1.02, "N113–H114": 2.75}, "stiff_vibrations_per_cm": [1578, 3426, 3485, 3559], "bonded_neighbours_Å": {"Ga2": "N113 1.86, N23 1.97, N22 1.97, N6 1.99", "N6": "H114 1.02, Ga26 1.94, Ga27 1.94, Ga2 1.99", "N113": "H115 1.01, H116 1.01, Ga2 1.86", "H114": "N6 1.02"}, "bader_charges_e": {"Ga2": 1.69, "N6": -1.49, "N113": -1.27, "H114": 0.37, "sum over the atoms from the gas": -0.2}, "gap_eV": {"r²SCAN+rVV10": 2.43, "HSE06-D3(BJ)": 3.31}, "dipole_e_Å": 0.13}]}, "structures": {"about": "Positions in Å of the reacting groups and the atoms that hold them, with the vacuum along +z. The slab is periodic in its plane, so two bonded atoms may be printed a cell apart. The minima and saddles are r²SCAN+rVV10's.", "the path's start": "Ga2 4.84 2.71 13.75; N6 4.84 4.56 13.83; N22 3.23 1.93 12.96; N23 6.45 1.93 12.96; Ga26 3.25 5.20 13.05; Ga27 6.42 5.20 13.05; N113 4.84 1.80 15.61; H114 4.84 2.48 16.37; H115 5.64 1.18 15.70; H116 4.03 1.19 15.70", "the saddle": "Ga2 4.84 2.64 13.74; N6 4.84 4.59 13.81; N22 3.22 1.93 12.96; N23 6.45 1.93 12.96; Ga26 3.23 5.21 13.02; Ga27 6.44 5.21 13.02; N113 4.84 2.96 15.70; H114 4.84 4.09 15.12; H115 5.66 2.73 16.24; H116 4.02 2.73 16.24", "the path's end": "Ga2 4.84 2.57 13.93; N6 4.84 4.55 13.78; N22 3.23 1.95 12.96; N23 6.44 1.94 12.96; Ga26 3.19 5.21 12.98; Ga27 6.48 5.21 12.98; N113 4.84 2.22 15.75; H114 4.84 4.79 14.78; H115 5.64 1.66 16.04; H116 4.03 1.69 16.05"}, "run_times": ["relaxations with the learned potential PET-MAD and D3(BJ) (112 atoms): 30 s on 8 vCPUs (AMD EPYC).", "search for the step's paths with the learned potential PET-MAD and D3(BJ) (116 atoms): 1,969 s on 16 vCPUs (Intel Xeon).", "r²SCAN+rVV10 relaxation in our DFT code, with the learned potential PET-MAD choosing the steps, 5 runs (112 to 116 atoms): 81 to 200 s each on 16 vCPUs (AMD EPYC, Intel Xeon).", "r²SCAN+rVV10 single point in our DFT code, with a search for lower electronic states, 8 runs (112 to 116 atoms): 114 to 327 s each on 16 vCPUs (AMD EPYC, Intel Xeon).", "r²SCAN+rVV10 relaxation of a molecule in our DFT code, with the learned potential PET-MAD choosing the steps (4 atoms): 12 s on 8 vCPUs (AMD EPYC).", "r²SCAN+rVV10 single point of a molecule in our DFT code, with a search for lower electronic states (4 atoms): 13 s on 8 vCPUs (AMD EPYC).", "r²SCAN+rVV10 search for saddles and their ends in our DFT code, with the learned potential PET-MAD choosing the steps (116 atoms): 623 s on 16 vCPUs (AMD EPYC).", "search for the lowest product with the learned potential PET-MAD and D3(BJ) (116 atoms): 531 s on 16 vCPUs (Intel Xeon).", "rev-vdW-DF2 single point in our DFT code, with a search for lower electronic states, 2 runs (112 to 116 atoms): 172 to 274 s each on 16 vCPUs (AMD EPYC 9755, Intel Xeon).", "RPBE single point in our DFT code, with a search for lower electronic states, 2 runs (112 to 116 atoms): 59 to 63 s each on 16 vCPUs (AMD EPYC).", "HSE06-D3(BJ) single point in our DFT code, with a search for lower electronic states, 2 runs (112 to 116 atoms): 22 to 25 s each on one H100.", "ωB97M-V single point in our DFT code, with a search for lower electronic states, 2 runs (112 to 116 atoms): 57 s each on one H100.", "rev-vdW-DF2 single point of a molecule in our DFT code, with a search for lower electronic states (4 atoms): 10 s on 8 vCPUs (AMD EPYC).", "RPBE single point of a molecule in our DFT code, with a search for lower electronic states (4 atoms): 6 s on 8 vCPUs (AMD EPYC).", "HSE06-D3(BJ) single point of a molecule in our DFT code, with a search for lower electronic states (4 atoms): 11 s on 8 vCPUs (AMD EPYC).", "ωB97M-V single point of a molecule in our DFT code, with a search for lower electronic states (4 atoms): 32 s on 8 vCPUs (AMD EPYC).", "rev-vdW-DF2 single points on 3 structures in our DFT code, with a search for lower electronic states (116 atoms): 318 s on 16 vCPUs (AMD EPYC).", "RPBE single points on 3 structures in our DFT code, with a search for lower electronic states (116 atoms): 208 s on 16 vCPUs (AMD EPYC).", "HSE06-D3(BJ) single points on 3 structures in our DFT code, with a search for lower electronic states (116 atoms): 69 s on one H100.", "ωB97M-V single points on 3 structures in our DFT code, with a search for lower electronic states (116 atoms): 9,635 s on 16 vCPUs (Intel Xeon).", "r²SCAN+rVV10 force constants by finite differences in our DFT code, 4 runs (112 to 116 atoms): 493 to 2,779 s each on 16 vCPUs (AMD EPYC, Intel Xeon).", "r²SCAN+rVV10 force constants by finite differences in our DFT code (4 atoms): 40 s on 8 vCPUs (AMD EPYC)."]}